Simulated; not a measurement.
{"formula": "La2RhSn3", "space_group": "Cm", "property": "Mössbauer parameters", "of": {"nucleus": "119Sn"}, "method": {"name": "r²SCAN", "program": "dft", "known_error": "In our tests its isomer shifts missed 27 measured ones by 0.12 mm/s on average, and its splittings were typically a quarter off, and too large for tin(II)."}, "notes": ["The parameters are for atoms at rest. Velocities are for the γ ray of 23.87 keV. The splitting has the sign of eQVzz, for the excited level's tabulated quadrupole moment Q of −132 mb (Stone, IAEA, INDC(NDS)-0833, 2021). A site's number counts its element's sites in the structure's order.", "The isomer shift is against CaSnO₃ or SnO₂, from the density at the nucleus by a straight line that is fitted to the measured shifts of 27 sites. How well it ranks similar crystals hasn't been tested.", "Spin–orbit coupling is left out, which can move the gradients at and beside Sn. In our tests it moved some heavy elements' by next to nothing, and Bi's in Bi₂Se₃ by over half.", "Where the asymmetry is near 1, the signs and Vzz's axis say little."], "caution": "The crystal's structure or ground state is in some doubt; see the notes after the results.", "values": {"sites": {"Sn1": {"isomer_shift_mm_per_s": 2.09, "quadrupole_splitting_mm_per_s": 0.97, "Vzz_1e21_V_per_m2": -11.5, "asymmetry": 0.35, "Vzz_axis": "towards a neighbouring Rh"}, "Sn2": {"isomer_shift_mm_per_s": 2.04, "quadrupole_splitting_mm_per_s": 0.83, "Vzz_1e21_V_per_m2": -9.87, "asymmetry": 0.29, "Vzz_axis": "along a"}, "Sn3": {"isomer_shift_mm_per_s": 1.98, "quadrupole_splitting_mm_per_s": 2.15, "Vzz_1e21_V_per_m2": 22.6, "asymmetry": 0.98}}, "mean_isomer_shift_mm_per_s": 2.04}, "structure": {"cell": {"a": 11.54, "b": 4.762, "c": 7.639, "beta": 130.66}, "sites": [["La", "2a", 0, 0, 0], ["La", "2a", 0.1222, 0, 0.596], ["Rh", "2a", 0.3756, 0, 0.5599], ["Sn", "2a", 0.3782, 0, 0.2052], ["Sn", "2a", 0.6686, 0, 0.929], ["Sn", "2a", 0.7504, 0, 0.417]], "relaxed_in": "r²SCAN", "starting_structure": "a calculated one from the Alexandria database"}, "ground_state": {"method": "r²SCAN", "program": "dft", "energy_above_hull_meV_per_atom": 85, "magnetic_order": "none"}, "notes_on_the_results": {"notes": ["At Sn3 the asymmetry is so near 1 that the quadrupole splitting and Vzz have no sign.", "By Löwdin's projections, Sn1's valence shell holds 1.44 s and 2.74 p electrons, of which the p orbital along the axis of Vzz holds 1.00 electrons, and the two across it 0.87 each on average; Sn2's valence shell holds 1.38 s and 2.74 p electrons, of which the p orbital along the axis of Vzz holds 1.01 electrons, and the two across it 0.87 each on average; Sn3's valence shell holds 1.41 s and 2.73 p electrons, of which the p orbital along the axis of Vzz holds 1.04 electrons, and the two across it 0.85 each on average. These counts move charge from anions to cations, so they compare only between sites with like neighbours, and to about 0.03 electron. In our tests an imbalance of under 0.2 electron followed the gradient poorly. In a few test crystals an s electron was worth about +3.6 mm/s of shift, and a p electron −0.4.", "The remaining notes are on the crystal's structure and ground state.", "Another structure of this formula, one built by analogy with a form of La₂RhSi₃, in space group P6_3/mmc, lies 39 meV per atom below the crystal."]}, "run_times": {"this_property": ["r²SCAN single point with electric field gradients, 2 runs (6 atoms): 25 s (1,176 k-points) and 46 s (2,673 k-points) on 16 vCPUs (AMD EPYC).", "r²SCAN single point (6 atoms, 576 k-points): 51 s on 4 vCPUs (AMD EPYC).", "Together these used 22 vCPU-minutes."]}}